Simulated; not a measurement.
{"material": "amorphous Al₄₅Y₃₀Si₂₅ oxide", "nominal_atomic_percent": {"Al": 17.14, "O": 61.9, "Si": 9.52, "Y": 11.43}, "how_its_cells_were_made": "The learned potential PET-MAD-S 1.6 cooled 6 melts of about 99 atoms (starting temperature 3700 to 4100 K) at 81 to 91 K/ps, with its pressure corrected to DFT's, to 45% of their starting temperature, and then to 300 K in a few ps. VASP, in r²SCAN+rVV10 without spin, then relaxed each glass's atoms and volume at 0 K. Springs kept the hot anions from pairing. So fast a quench leaves more disorder than a real glass has, and the composition may really crystallise or unmix.", "cell": "Number 5 of 6. One cell's values scatter about the glass's.", "atoms_in_the_cell": {"Al": 16, "O": 60, "Si": 9, "Y": 12}, "structure": {"method": "A learned potential's quench, last relaxed in r²SCAN+rVV10 by our DFT code.", "cubic_cell_side_angstrom": 10.558, "positions_angstrom": {"Al": [[9.86, 2.68, 1.12], [4.03, 0.43, 1.47], [7.24, 3.16, 4.96], [1.63, 8.43, 0.99], [3.32, 6.32, 8.02], [1.55, 0.7, 2.63], [0.18, 5.3, 8.08], [5.14, 5.4, 5.32], [1.88, 1.89, 10.16], [3.22, 1.22, 4.9], [2.31, 7.19, 5.36], [6.99, 1.6, 1.88], [0.24, 10.0, 9.42], [7.42, 2.89, 9.52], [6.59, 8.17, 9.4], [6.1, 9.53, 3.0]], "O": [[5.04, 4.38, 0.96], [9.35, 0.39, 9.64], [3.07, 1.66, 6.89], [5.31, 7.8, 0.23], [3.25, 10.1, 5.55], [10.32, 7.36, 2.87], [0.3, 3.58, 4.14], [8.09, 2.41, 0.72], [1.48, 0.65, 8.96], [5.0, 5.28, 3.53], [7.52, 1.41, 5.29], [8.55, 2.95, 8.21], [0.63, 3.05, 0.02], [7.38, 10.55, 2.37], [4.46, 10.4, 10.25], [4.27, 5.55, 9.29], [2.32, 4.22, 2.44], [3.87, 5.42, 6.55], [7.46, 9.32, 10.5], [8.57, 7.69, 5.05], [2.9, 3.25, 4.77], [0.12, 9.14, 7.9], [6.12, 6.91, 5.53], [2.81, 7.69, 7.01], [2.7, 8.53, 10.14], [1.65, 5.59, 4.79], [0.1, 8.91, 0.29], [6.74, 7.85, 3.01], [6.88, 1.14, 9.32], [4.55, 9.45, 2.24], [9.98, 6.16, 6.81], [8.86, 3.52, 5.63], [7.73, 6.93, 8.8], [1.5, 9.37, 2.58], [7.79, 5.6, 3.85], [1.3, 0.87, 4.51], [2.3, 0.79, 0.92], [0.93, 8.3, 5.1], [3.72, 7.51, 4.41], [3.29, 2.99, 9.69], [5.6, 0.28, 6.91], [5.68, 3.27, 9.14], [10.11, 1.35, 6.53], [0.32, 3.68, 7.36], [7.55, 9.4, 8.11], [9.73, 9.78, 3.63], [6.0, 3.98, 5.73], [5.01, 1.63, 4.69], [5.31, 1.66, 1.48], [1.86, 5.44, 8.42], [3.23, 1.22, 3.03], [6.12, 9.77, 4.72], [7.65, 4.61, 10.12], [7.1, 2.93, 3.14], [4.97, 8.47, 8.51], [2.2, 6.86, 1.49], [9.65, 4.34, 1.77], [10.01, 5.75, 9.62], [8.25, 6.72, 0.83], [10.5, 1.46, 2.19]], "Si": [[7.87, 10.43, 9.34], [7.26, 7.06, 4.37], [1.79, 4.14, 3.97], [8.43, 6.0, 9.94], [9.54, 2.79, 6.99], [4.26, 8.8, 9.99], [0.35, 8.68, 3.63], [4.58, 4.14, 9.97], [6.08, 0.68, 5.44]], "Y": [[4.74, 1.3, 8.56], [4.7, 8.73, 6.19], [9.75, 1.43, 4.32], [7.43, 4.77, 1.82], [8.8, 8.76, 1.66], [9.02, 8.07, 7.12], [0.92, 5.17, 0.89], [9.86, 5.59, 4.7], [4.47, 3.21, 2.92], [2.55, 3.68, 6.98], [4.24, 7.02, 2.36], [1.42, 10.49, 6.69]]}}, "density": {"method": "The volume that VASP's r²SCAN+rVV10 gave after the learned potential's quench.", "known_error": "It was 4% from the measured density (root mean square) in 45 oxide glasses and dense films.", "g_per_cm3": 3.83}, "thermal_conductivity": {"method": "Calculated by the harmonic theory of Allen and Feldman, in r²SCAN+rVV10 without spin, by our plane-wave PAW DFT code. That relaxed the cell's atoms again at its volume, to 0.003 eV/Å, and found its force constants by perturbation theory, at 500 eV and Γ. They were interpolated to 4×4×4 wavevectors, with the long-ranged forces of the Born charges. A mode's diffusivity sums its couplings to the others by the heat flux, and we gave that sum's delta function a Gaussian's standard deviation of 1.4 meV, which is four spacings of the lower half of the modes. The modes have Bose–Einstein statistics, and the structure is frozen at every temperature. Anharmonicity, the long free paths of sound waves, any electrons' heat and a film's interfaces are left out.", "known_error": "It usually reads low, and it failed its check on films. For about 55 bulk oxide glasses at room temperature, it gave a median 0.8 of the measured value, and 0.65 to 1.1 for eight in ten. About a quarter of those were measured as diffusivities, which we multiplied by our own heat capacities. For 19 oxide and nitride films the median was 0.8 too, but that range was 0.5 to 1.6, and it predicted the changes between one laboratory's films no better than assuming none. In–Zn and In–Ga–Zn oxides read 0.45 to 0.75, and no oxide of Hf or Zr could be checked. Other temperatures are nearly unchecked, and the cold values can be much lower still, as Si₃N₄'s was at 100 K.", "at_300_k_w_per_m_k": 0.943, "along_x_y_and_z_at_300_k_w_per_m_k": [1.02, 0.959, 0.849], "by_temperature_w_per_m_k": {"100 K": 0.441, "150 K": 0.634, "200 K": 0.772, "250 K": 0.871, "300 K": 0.943, "400 K": 1.04, "500 K": 1.09, "600 K": 1.12}}, "dielectric_response": {"method": "Perturbation theory in r²SCAN+rVV10 by our DFT code, on a shifted 2×2×2 mesh, with the ions' part from the harmonic modes at Γ. One soft mode can dominate that part in a cell.", "known_error": "These weren't themselves checked against measurements. In 356 oxide cells both constants were a median 2% above those of a method in VASP, whose static constant erred by about 25% against measured oxides. That one was 1.6 to 1.8 times too high for five of nine films with much La or Zr, and only 0.4 to 0.6 of the four highest measured constants, those of Nb₂O₅, SrTa₂O₆, LaLuO₃ and a bismuth borate.", "electronic_dielectric_constant": 3.09, "static_dielectric_constant": 11.8, "mean_born_charges_e": {"Al": 2.78, "O": -1.95, "Si": 3.11, "Y": 3.69}}, "run_times": ["r²SCAN+rVV10 relaxation, perturbation theory with a field and Allen–Feldman sums in our DFT code (97 atoms): 327 s on 16 vCPUs (AMD EPYC)."]}